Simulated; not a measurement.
{"formula": "CaAu4InGa2", "space_group": "R-3m", "property": "Mössbauer parameters", "of": {"nucleus": "197Au"}, "method": {"name": "r²SCAN", "program": "dft", "known_error": "Those of linear gold(I) were 11 to 38% too small, and those of square-planar gold(III) up to 1.9 mm/s off, most of all where the measured one is near zero."}, "notes": ["Spin–orbit coupling is left out, which can move the gradients at and beside Au and In. In our tests it moved some heavy elements' by next to nothing, and Bi's in Bi₂Se₃ by over half.", "The line was fitted to shifts from −1.47 to +2.45 mm/s, so one outside that range may be further off."], "caution": "Some of these results are doubtful; see the notes after them.", "structure": {"cell": {"a": 4.357, "c": 29.954}, "sites": [["Ca", "3a", 0, 0, 0], ["Au", "6c", 0, 0, 0.1192], ["Au", "6c", 0, 0, 0.3961], ["In", "3b", 0, 0, 0.5], ["Ga", "6c", 0, 0, 0.2554]], "relaxed_in": "r²SCAN", "starting_structure": "a calculated one from the Alexandria database"}, "values": {"sites": {"Au1": {"isomer_shift_mm_per_s": null, "quadrupole_splitting_mm_per_s": 0.52, "Vzz_1e21_V_per_m2": 4.92, "asymmetry": 0, "Vzz_axis": "along c"}, "Au2": {"isomer_shift_mm_per_s": null, "quadrupole_splitting_mm_per_s": 0.69, "Vzz_1e21_V_per_m2": 6.48, "asymmetry": 0, "Vzz_axis": "along c"}}}, "ground_state": {"method": "r²SCAN", "program": "dft", "energy_above_hull_meV_per_atom": 94, "magnetic_order": "none"}, "notes_on_the_results": {"notes": ["The parameters are for atoms at rest. Velocities are for the γ ray of 77.3 keV. The splitting has the sign of eQVzz, for the ground level's tabulated quadrupole moment Q of +547 mb (Stone, IAEA, INDC(NDS)-0833, 2021). A site's number counts its element's sites in the structure's order.", "At Au1 the isomer shift comes out as +2.84 mm/s.", "At Au2 the isomer shift comes out as +5.12 mm/s.", "At Au2, a coarser mesh of k-points changes the quadrupole splitting by 0.04 mm/s.", "By Löwdin's projections in the DFT code, Au1's d orbitals hold 9.66 electrons, and dxy + dx²−y² − (dxz + dyz)/2 − dz² is −0.04, with z along the axis of Vzz; Au2's d orbitals hold 9.62 electrons, and dxy + dx²−y² − (dxz + dyz)/2 − dz² is −0.07, with z along the axis of Vzz. These counts move charge from anions to cations, so they compare only between sites with like neighbours, and to about 0.03 electron. A positive imbalance makes Vzz more positive, but uneven p orbitals, which aren't counted, often outweigh it.", "The isomer shift is against a source in Pt, from the density at the nucleus by a straight line that is fitted to the measured shifts of 12 sites. It misses those by nearly a fifth of their range, so the shift isn't given as a value."]}, "run_times": {"this_property": ["r²SCAN single point with electric field gradients (8 atoms, 2,700 k-points): 1.9 min on 4 vCPUs (Intel Xeon).", "r²SCAN single point with electric field gradients on a coarser k-mesh as a check (8 atoms, 1,350 k-points): 65 s on 4 vCPUs (Intel Xeon).", "r²SCAN single point (8 atoms, 675 k-points): 30 s on 4 vCPUs (Intel Xeon).", "Together these used 14 vCPU-minutes."]}}